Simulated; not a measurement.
{"formula": "Sc4GeSeS2", "space_group": "P2/m", "property": "orbital make-up of the electronic states", "method": {"name": "r²SCAN, with Löwdin's projections of the states", "program": "our DFT code", "known_error": "In our tests on 61 crystals, our DFT code and VASP agreed within 0.05 eV on a centre and 1 point on a share nine times in ten, but another choice of orbitals often changes a share by 10 to 60% of itself, and typically moves a centre by 0.1 eV, or by 0.3 for an early metal's d and 0.7 for a metal's p."}, "notes": ["Our DFT code projects the states on free atoms' orbitals, made orthogonal by Löwdin's method, and our own script averages over energy, so counts and shares are approximate.", "A shell's centre is the mean energy of the middle 80% of its filled states, over all its element's atoms, and its marks are the means around their 10% and 90% points. Its count includes its share of the bonds, so a formally empty shell has one too.", "Energies are from the Fermi level, and states are counted down to −17 eV. A shell may have gaps between its marks, so its centre is a mean and needn't be a level. Weight in a distant band can pull a mark far out, and the centre too.", "Densities of states are of both spins, and are converged to about 5%, except beside narrow peaks and in dips. Those at the Fermi level are averaged over about 0.1 eV, so beside a steep edge they take in its tail.", "The rest of the states lies in shells that aren't named, such as most elements' outer s, or in no orbital, as between the atoms. Most metals' empty p shells aren't projected on, so their neighbours' counts and shares take in part of that weight.", "The d shell of Sc is wide enough to take in part of the neighbours' states, so its weight in the filled states and at the Fermi level can be too high.", "These states are calculated without spin–orbit coupling, which would split Se 4p."], "values": {"filled_shells": {"Sc 3d": {"electrons_per_atom": 1.9, "centre_eV": -3.23, "lower_mark_eV": null, "upper_mark_eV": -0.4}, "Ge 4s": {"electrons_per_atom": 1.4, "centre_eV": -8.88, "lower_mark_eV": -9.3, "upper_mark_eV": -7.0}, "Ge 4p": {"electrons_per_atom": 3.4, "centre_eV": -2.28, "lower_mark_eV": -4.7, "upper_mark_eV": -1.3}, "Se 4p": {"electrons_per_atom": 4.7, "centre_eV": -4.88, "lower_mark_eV": -6.2, "upper_mark_eV": -3.6}, "S 3p": {"electrons_per_atom": 4.8, "centre_eV": -5.39, "lower_mark_eV": -6.6, "upper_mark_eV": -4.2}}, "states_at_the_fermi_level_per_eV_per_atom": 0.36, "mean_states_per_eV_per_atom_in_ranges_from_the_fermi_level": {"−1.5 to 0 eV": 0.23, "−0.3 to 0 eV": 0.34, "0 to 0.3 eV": 0.42, "0 to 1.5 eV": 0.79}, "shares_at_the_fermi_level_percent": {"Sc 3d": 84, "Ge 4p": 4, "S 3p": 3, "Se 4p": 2, "the rest": 7}, "states_at_the_fermi_level_per_eV_per_atom_of_its_element": {"Sc 3d": 0.61, "Ge 4s": 0.003, "Ge 4p": 0.11, "Se 4p": 0.065, "S 3p": 0.049}}, "structure": {"cell": {"a": 6.548, "b": 3.775, "c": 6.592, "beta": 109.29}, "sites": [["Sc", "2m", 0.2615, 0, 0.7663], ["Sc", "2n", 0.252, 0.5, 0.2435], ["Ge", "1a", 0, 0, 0], ["Se", "1f", 0, 0.5, 0.5], ["S", "1e", 0.5, 0.5, 0], ["S", "1g", 0.5, 0, 0.5]], "relaxed_in": "r²SCAN", "starting_structure": "a calculated one from the Alexandria database"}, "ground_state": {"method": "r²SCAN", "program": "our DFT code", "energy_above_hull_meV_per_atom": 19, "magnetic_order": "none"}, "notes_on_the_results": {"notes": ["Part of Sc 3d lies far down, among the s bands, which pull its lower mark down to −8.6 eV, so that isn't given as a value.", "Within 1.5 eV of the Fermi level the density of states, per eV and atom and averaged over about 0.1 eV, is highest (1.52) at the upper end of that range. Within 1.5 eV of the Fermi level it is lowest (0.12) at −0.90 eV."]}, "run_times": {"this_property": ["Our DFT code, r²SCAN single point with density of states (8 atoms, 360 k-points, 2,057-point k-mesh for the density of states): 28 s on 16 vCPUs (AMD EPYC)."]}}